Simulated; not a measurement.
{"formula": "Na2Nb3Cl9", "space_group": "C2/m", "property": "effective masses", "method": {"name": "r²SCAN without spin–orbit coupling or phonons, as the bare bands' conductivity masses, averaged over each edge's carriers at 300 K", "program": "The DFT code and BoltzTraP2 26.3.1"}, "notes": ["A carrier's mass is the harmonic mean over directions.", "The distance to the next band is the least at one k-point, among the states within 0.1 eV of the edge.", "A density-of-states mass gives the effective density of states at 300 K, and can lie under the conductivity mass where a band isn't parabolic.", "Coordinates of k are in the reciprocal axes of the conventional cell.", "The remaining notes are on the crystal's structure and ground state.", "The gap of a halide in r²SCAN is typically 25 to 35% too narrow, by our tests."], "caution": "Some of these results are doubtful; see the notes after them.", "values": {"electron_mass_mₑ": 9.2, "electron_masses_by_direction_mₑ": {"at 3° from a": 6.4, "along b": 11, "at 3° from the normal to the ab plane": 12}, "electron_density_of_states_mass_mₑ": 7.7, "effective_density_of_conduction_states_at_300_K_per_cm3": 5.3e+20, "conduction_bottom_at": "Γ", "distance_to_the_next_conduction_band_eV": 0.0, "hole_mass_mₑ": 6.3, "hole_masses_by_direction_mₑ": {"along b": 5.0, "at 4° from [101]": 5.6, "at 5° from [10−1]": 10}, "hole_density_of_states_mass_mₑ": 6.3, "effective_density_of_valence_states_at_300_K_per_cm3": 4e+20, "valence_top_at": "near k = (0.19, 0, 0.15)", "distance_to_the_next_valence_band_eV": 0.92}, "structure": {"cell": {"a": 9.523, "b": 16.133, "c": 9.364, "beta": 113.38}, "sites": [["Na", "8j", 0.1158, 0.1608, 0.35], ["Nb", "4i", 0.3639, 0, 0.1266], ["Nb", "8j", 0.1361, 0.4101, 0.1442], ["Cl", "4g", 0, 0.287, 0], ["Cl", "4i", 0.1748, 0, 0.6606], ["Cl", "4i", 0.193, 0, 0.2867], ["Cl", "8j", 0.0032, 0.394, 0.3192], ["Cl", "8j", 0.1793, 0.1074, 0.9779], ["Cl", "8j", 0.1887, 0.2049, 0.6643]], "relaxed_in": "r²SCAN", "starting_structure": "a calculated one from the Materials Cloud three-dimensional crystals database, as copied in the data set Massive Atomic Diversity"}, "ground_state": {"method": "r²SCAN", "program": "dft", "energy_above_hull_meV_per_atom": 4, "magnetic_order": "none"}, "notes_on_the_results": {"on_the_method": {"known_error": "We have no test on bands as narrow as its electrons' and holes', whose masses depend strongly on the functional, and whose real carriers often hop as small polarons."}}, "run_times": {"this_property": ["r²SCAN single point with band energies, 4 runs (28 atoms, 20 k-points): from 18 s (bands at 33 k-points) to 68 s (bands at 320 k-points) on 16 vCPUs (AMD EPYC), summing to 3.3 min.", "r²SCAN single point with band energies (28 atoms, 20 k-points, bands at 1 k-point): 21 s on 4 vCPUs (AMD EPYC).", "BoltzTraP2, band interpolation and Boltzmann transport (28 atoms, 9 bands, 222 irreducible k-points): 6 s on 4 vCPUs (AMD EPYC).", "Together these used 54 vCPU-minutes."]}}